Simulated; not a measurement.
{"material": "Pm-3n V₃Ge(100) on Pm-3m TiRu(100)", "family": "joints between two conductors", "design": {"substrate": "TiRu", "film": "V3Ge", "fit": 1}, "method": "One abrupt interface between two stoichiometric slabs in vacuum, at 0 K, with the film strained to the substrate. Indices are on the axes of each space group's standard setting. Each crystal was relaxed beforehand in r²SCAN+rVV10 in VASP. The learned potential PET-MAD ranked its faces and endings, and with D3 chose the arrangement, and but for magnetic metals and some other magnets set the film's thinning and inner displacements and each slab's far face, which DFT holds as they are. r²SCAN+rVV10 in our DFT code (PAW, 480 eV, dipole correction) relaxed up to 6 Å on each side of the interface, and the same atoms of each slab alone, for up to three pairs of endings. The values are those of the pair with the highest work of separation less the cost of its two cuts, which is the potential's less what the bare slabs gain in DFT.", "check_against_measurements": {"summary": "The works were compared with published values for 30 pairs. The 6 pairs of solid elements, whose values rest on estimated surface energies, were 0.27 J/m² off (root mean square), but the 24 of a metal on a carbide, nitride or boride, mostly measured as liquid drops and then raised by 28% (the median by which the solid metals' calculated surface energies exceed their liquids' measured surface tensions), were 1.3 J/m² too high on average, and their differences hardly beat predicting none (1.15 against 1.26 J/m²). The work functions of 41 faces, nearly all of elements, were 0.31 eV off, and 0.11 eV too low on average. Works between other compounds, and the distance, are unchecked. About a fifth of the library was added after this comparison: most of its magnets, ordered alloys and semimetals, every crystal of over 24 atoms, and those with Pr, Nd or a noble gas.", "properties": {"work of separation": {"bar": "missed, with an error in a change of 1.18 J/m², against a bar of 0.45 and 1.44 for predicting no change", "least_change_taken_as_resolved": "1.45 J/m²"}, "contact potential": {"bar": "missed, with an error in a change of 0.41 eV, against a bar of 0.30 and 0.82 for predicting no change", "least_change_taken_as_resolved": "0.45 eV"}}}, "warnings": ["V₃Ge is taken to have no magnetic order, and so has no spin here, whether or not r²SCAN would give it a moment.", "Nothing tests how far the two crystals would react in time, or whether this interface could be grown. Other faces, endings or oxygen contents can give very different values."], "substrate": {"formula": "TiRu", "space_group": "Pm-3m", "lattice_lengths_A": [3.064, 3.064, 3.064], "face": "(100)", "cells_in_the_ending": 1, "outer_planes_before_relaxing": "Ru, Ti at 1.5 Å", "on_the_relaxed_bare_face": "each element's outermost atom lies at a depth of 0.0 Å for Ru and 1.2 Å for Ti", "bare_work_function_eV": 3.9}, "film": {"formula": "V3Ge", "space_group": "Pm-3n", "lattice_lengths_A": [4.73, 4.73, 4.73], "face": "(100)", "cells_in_the_ending": 1, "outer_planes_before_relaxing": "V, V₂Ge at 1.2 Å, V at 2.4 Å", "on_the_relaxed_bare_face": "each element's outermost atom lies at a depth of 0.0 Å for V and 1.0 Å for Ge", "note": "The lattice lengths are the unstrained crystal's, and the bare levels the strained film's.", "bare_work_function_eV": 3.79}, "fit": "2 cells of V₃Ge(100) on 5 of TiRu(100), with [01-1] along [012], in 46.9 Å² and 80 atoms; the film is strained by +2.4% and +2.4% in the plane and −1.7% along its normal", "values": {"work_of_separation_J_per_m2": 4.73, "shortest_distance_across_A": 2.37, "contact_potential_eV": -0.11}, "standard_errors": {}, "definitions": {"work_of_separation_J_per_m2": "The energy to part the interface into two relaxed slabs, with the film still strained.", "shortest_distance_across_A": "The shortest distance between an atom of the substrate and one of the film.", "contact_potential_eV": "The film's work function less the substrate's, on the bare faces that join."}, "search": ["the learned potential PET-MAD, with D3's dispersion, relaxed 32 placings of 4 pairs of endings, and has a work of separation of 5.20 J/m² for this one", "TiRu ends, before relaxing and in one cell of its face, in Ru, Ti at 1.5 Å", "V₃Ge ends, before relaxing and in one cell of its face, in V, V₂Ge at 1.2 Å, V at 2.4 Å"], "other_endings": ["in the same DFT with V₃Ge ending in V₂Ge, V at 1.2 Å, V₂Ge at 2.4 Å, which ranks 0.23 J/m² behind: contact potential +0.45 eV and work of separation 4.49 J/m², with a bare work function of 4.35 eV for V₃Ge and V–Ru nearest across (its joined cell's furthest atom, of V, moved 0.20 Å)", "in the same DFT with TiRu ending in Ti, Ru at 1.5 Å, which ranks 0.73 J/m² behind: contact potential −0.29 eV and work of separation 4.00 J/m², with a bare work function of 4.08 eV for TiRu and V–Ti nearest across (its joined cell's furthest atom, of V, moved 0.94 Å)"], "bonding": "shortest distance across 2.37 Å (V–Ru, the film's atom first); contacts within 1.17 times their covalent radii and 0.7 Å of both atoms' shortest: V–Ru 34.1 per nm² at 2.37–3.10 Å, Ge–Ru 10.7 per nm² at 2.55–2.89 Å, V–Ti 4.3 per nm² at 2.79–2.80 Å", "structure": {"cell_A": [[3.064, 6.127, 0.0], [-6.127, 3.064, 0.0], [0.0, 0.0, 35.84]], "symbols": "Ti Ru Ti Ru Ti Ru Ti Ru Ti Ru Ti Ru Ti Ru Ti Ru Ti Ru Ti Ru Ti Ru Ti Ru Ti Ru Ti Ru Ti Ru Ti Ru Ti Ru Ti Ru Ti Ru Ti Ru V V Ge V V V Ge V V V Ge V V V Ge V V V Ge V V V Ge V V V Ge V V V Ge V V V Ge V V V Ge V", "substrate_atoms": 40, "positions_from_the_learned_potential_A": [[-3.06, 3.07, 6.85], [-1.53, 4.59, 8.26], [-3.06, 3.06, 9.85], [-1.53, 4.59, 11.36], [-3.06, 3.06, 12.9], [-1.53, 4.59, 14.39], [-3.06, 3.07, 15.98], [-1.51, 4.52, 17.41], [-3.06, 6.13, 6.85], [-1.53, 7.66, 8.26], [-3.06, 6.13, 9.85], [-1.53, 7.66, 11.36], [-3.06, 6.13, 12.89], [-1.53, 7.67, 14.39], [-3.05, 6.14, 15.9], [-1.54, 7.74, 17.41], [-6.12, 3.07, 6.85], [-4.59, 4.59, 8.26], [-6.13, 3.06, 9.85], [-4.59, 4.59, 11.36], [-6.13, 3.06, 12.91], [-4.59, 4.59, 14.42], [-0.02, 0.02, 16.01], [-4.61, 4.57, 17.51], [0.0, 3.07, 6.85], [1.53, 4.59, 8.26], [0.0, 3.06, 9.85], [1.53, 4.59, 11.36], [-0.0, 3.06, 12.91], [1.53, 4.6, 14.4], [0.03, 3.05, 16.01], [1.54, 4.6, 17.42], [0.0, 6.13, 6.85], [-1.53, 1.53, 8.26], [0.0, 6.13, 9.85], [-1.53, 1.53, 11.36], [0.0, 6.13, 12.89], [-1.53, 1.54, 14.42], [-0.02, 6.12, 15.9], [-1.51, 1.57, 17.5], [-5.8, 3.56, 28.92], [-1.88, 7.13, 28.91], [-3.07, 3.05, 28.99], [-3.83, 5.35, 27.99], [-4.23, 2.66, 26.69], [-1.89, 3.44, 26.7], [0.0, 1.51, 26.62], [-3.83, 5.34, 25.55], [-5.73, 3.41, 24.38], [-1.91, 7.28, 24.38], [-3.05, 3.05, 24.38], [-3.87, 5.33, 23.18], [-4.2, 2.71, 21.96], [-1.91, 3.38, 21.96], [0.01, 1.51, 21.94], [-3.84, 5.3, 20.8], [-5.89, 3.43, 19.47], [-1.87, 7.39, 20.11], [-3.06, 3.06, 19.32], [-3.05, 5.99, 18.68], [-1.2, 5.09, 28.92], [-0.35, 2.53, 28.91], [1.53, 4.58, 28.99], [0.76, 6.88, 27.99], [0.36, 4.19, 26.69], [-3.42, 8.03, 26.7], [-1.53, 6.11, 26.62], [0.77, 6.88, 25.55], [-1.14, 4.94, 24.38], [-0.38, 2.68, 24.38], [1.54, 4.58, 24.38], [0.81, 6.89, 23.18], [0.35, 4.14, 22.14], [-3.4, 8.08, 22.14], [-1.53, 6.11, 22.21], [0.79, 6.93, 20.8], [-1.17, 4.84, 20.11], [-0.23, 2.67, 19.48], [1.54, 4.58, 19.95], [0.01, 6.26, 18.69]], "relaxed_positions_A": [[-3.06, 3.07, 6.85], [-1.53, 4.59, 8.26], [-3.06, 3.06, 9.85], [-1.53, 4.59, 11.36], [-3.06, 3.06, 12.9], [-1.53, 4.59, 14.39], [-3.06, 3.06, 15.98], [-1.53, 4.53, 17.42], [-3.06, 6.13, 6.85], [-1.53, 7.66, 8.26], [-3.06, 6.13, 9.85], [-1.53, 7.66, 11.36], [-3.06, 6.12, 12.88], [-1.53, 7.66, 14.39], [-3.05, 6.14, 15.89], [-1.52, 7.73, 17.42], [-6.12, 3.07, 6.85], [-4.59, 4.59, 8.26], [-6.13, 3.06, 9.85], [-4.59, 4.59, 11.36], [-6.13, 3.07, 12.91], [-4.6, 4.59, 14.41], [-0.03, -0.0, 16.0], [-4.63, 4.56, 17.48], [0.0, 3.07, 6.85], [1.53, 4.59, 8.26], [0.0, 3.06, 9.85], [1.53, 4.59, 11.36], [0.0, 3.06, 12.91], [1.53, 4.59, 14.4], [0.03, 3.06, 16.0], [1.54, 4.59, 17.42], [0.0, 6.13, 6.85], [-1.53, 1.53, 8.26], [0.0, 6.13, 9.85], [-1.53, 1.53, 11.36], [0.0, 6.13, 12.88], [-1.53, 1.53, 14.41], [-0.01, 6.11, 15.89], [-1.49, 1.56, 17.48], [-5.8, 3.57, 28.94], [-1.88, 7.14, 28.94], [-3.07, 3.06, 29.02], [-3.83, 5.36, 28.02], [-4.23, 2.66, 26.72], [-1.89, 3.45, 26.73], [0.0, 1.52, 26.65], [-3.83, 5.35, 25.58], [-5.73, 3.42, 24.41], [-1.92, 7.29, 24.41], [-3.06, 3.06, 24.41], [-3.84, 5.34, 23.21], [-4.21, 2.7, 22.0], [-1.91, 3.41, 21.99], [0.0, 1.52, 21.99], [-3.86, 5.31, 20.84], [-5.91, 3.44, 19.51], [-1.87, 7.38, 20.07], [-3.06, 3.06, 19.38], [-3.11, 5.93, 18.68], [-1.2, 5.1, 28.94], [-0.35, 2.54, 28.94], [1.52, 4.59, 29.02], [0.76, 6.89, 28.02], [0.36, 4.2, 26.72], [-3.42, 8.04, 26.73], [-1.53, 6.12, 26.65], [0.77, 6.88, 25.58], [-1.14, 4.95, 24.41], [-0.38, 2.69, 24.41], [1.54, 4.59, 24.41], [0.79, 6.89, 23.22], [0.36, 4.15, 22.15], [-3.41, 8.08, 22.15], [-1.53, 6.12, 22.21], [0.8, 6.93, 20.84], [-1.19, 4.86, 20.06], [-0.22, 2.67, 19.52], [1.53, 4.59, 19.96], [0.06, 6.32, 18.68]], "largest_force_eV_per_A": 0.036}, "run_times": ["structure search with the learned potential PET-MAD and D3 (80 atoms): 153 s on 16 vCPUs (Intel Xeon).", "r²SCAN+rVV10 relaxation of a slab in our DFT code, 7 runs (40 to 80 atoms): 32 to 139 s each on 16 vCPUs (AMD EPYC).", "r²SCAN+rVV10 single point of a slab in our DFT code, 7 runs (40 to 80 atoms): 39 to 274 s each on 16 vCPUs (AMD EPYC, Intel Xeon)."]}